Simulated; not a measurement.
{"formula": "CaMg14NiO16", "space_group": "Pmmm", "property": "refractive index and optical absorption", "method": {"name": "r²SCAN+U by independent particles, moved to HSE06's gap, without excitons, local fields, phonons or spin–orbit coupling", "program": "dft", "known_error": "We have no test on magnets, and in our tests on 54 other crystals with direct gaps over 1.2 eV, it missed the refractive index measured below the gap by 3% on average."}, "notes": ["In a magnet one shift for all transitions is crude, and those within an ion's own shell, which colour many such crystals, are missing.", "The onsets share the error of HSE06's gap. In our tests on 44 magnetic insulators of 3d metals, HSE06 missed the measured gap, mostly an edge of absorption, by 0.7 eV on average, and was usually too wide.", "The remaining notes are on the crystal's structure and ground state.", "In our tests on oxides of divalent Mn or Ni, the gap in r²SCAN with a U was mostly too narrow, by up to 1.8 eV.", "r²SCAN+U can choose the wrong magnetic order, or give one to a crystal that really has none."], "structure": {"cell": {"a": 4.269, "b": 8.483, "c": 8.49}, "sites": [["Ca", "1a", 0, 0, 0], ["Mg", "1c", 0, 0, 0.5], ["Mg", "1g", 0, 0.5, 0.5], ["Mg", "2o", 0.5, 0.2567, 0], ["Mg", "2p", 0.5, 0.251, 0.5], ["Mg", "2s", 0.5, 0, 0.2556], ["Mg", "2t", 0.5, 0.5, 0.2494], ["Mg", "4u", 0, 0.2538, 0.2529], ["Ni", "1e", 0, 0.5, 0], ["O", "1b", 0.5, 0, 0], ["O", "1d", 0.5, 0, 0.5], ["O", "1f", 0.5, 0.5, 0], ["O", "1h", 0.5, 0.5, 0.5], ["O", "2m", 0, 0.2627, 0], ["O", "2n", 0, 0.2528, 0.5], ["O", "2q", 0, 0, 0.2637], ["O", "2r", 0, 0.5, 0.2537], ["O", "4v", 0.5, 0.2504, 0.2496]], "relaxed_in": "r²SCAN+U (U = 2.4 eV on Ni)", "starting_structure": "a calculated one from the Materials Project"}, "values": {"refractive_index_at_long_wavelengths": 1.72, "electronic_permittivity": 2.95, "refractive_index_at_589_nm": 1.73, "refractive_index_at_589_nm_by_polarisation": {"along a": 1.75, "along b": 1.73, "along c": 1.73}, "birefringence_at_long_wavelengths": 0.015, "birefringence_at_589_nm": 0.017, "abbe_number": 61, "onset_of_direct_absorption_at_1_per_μm_eV": 5.39, "onset_above_band_gap_eV": 0.0, "onset_of_direct_absorption_at_10_per_μm_eV": 6.91, "direct_absorption_at_589_nm_per_μm": 0, "efficiency_of_an_ideal_solar_cell_0.5_μm_thick_by_direct_absorption_percent": 0.0}, "ground_state": {"method": "r²SCAN+U", "program": "dft", "energy_above_hull_meV_per_atom": 37, "magnetic_order": "antiferromagnetic"}, "notes_on_the_results": {"notes": ["Every transition is moved up by 1.29 eV, which makes the least direct gap 5.39 eV, as in HSE06. That is also its band gap. The calculated cell, of 64 atoms, is nearly 32 copies of a smaller one, whose bands it folds together, so the least direct gap here may be an indirect gap of that smaller cell.", "The transition across r²SCAN+U's least direct gap is weak: its Kane energy 2|p|²/m is 0.26 eV, as a mean over polarisations (0.79 along a, 0.00 along b and 0.00 along c). The first transition at that point whose mean Kane energy is 1 eV or more lies 2.72 eV higher.", "Some polarisation reaches 1 per μm at 5.39 eV, and each has done so by 6.18 eV. But they don't all reach it at once until 6.42 eV. By axis, it is first reached at 5.39 eV along a, 5.71 eV along b and 6.18 eV along c.", "Up to 12 eV, the mean ε₂, smoothed by 0.1 eV, has peaks of 0.44 at 5.9 eV and 3.9 at 10.7 eV.", "The mean indices, the absorption, its onsets and the efficiency are from n and k averaged over the three principal polarisations, whose permittivities are the eigenvalues of the complex tensor. The electronic permittivity is the mean of those eigenvalues in the static limit, and so needn't be the mean index squared."]}, "run_times": {"this_property": ["HSE06 single point with band energies (64 atoms, 8 k-points, bands at 2 k-points, spin-polarised): 55 s on 32 vCPUs (AMD EPYC).", "r²SCAN+U single point with independent-particle optics (64 atoms, 72 k-points, 36-point k-mesh for the optics, 435 bands, k·p interpolation between the k-points, spin-polarised): 2.8 min on 16 vCPUs (AMD EPYC).", "r²SCAN+U single point with independent-particle optics (64 atoms, 72 k-points, 1 k-point for the optics, 116 empty bands, spin-polarised): 75 s on 16 vCPUs (AMD EPYC).", "Together these used 93 vCPU-minutes."]}}